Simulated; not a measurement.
{"formula": "V2N", "space_group": "P-31m", "property": "Raman spectrum", "method": {"name": "harmonic modes at Γ, from force constants by perturbation theory in r²SCAN", "program": "The DFT code, with our own scripts for the modes and their symmetries", "known_error": "In our tests on 8 metals, half of 23 measured Raman lines were met within 2.1%, but three were 13 to 15% off."}, "notes": ["Only a few kinds of bond are examined in naming a mode's motion, so it may also stretch others.", "The lines' areas aren't calculated.", "The k-points can move a metal's low modes far: in our tests a denser mesh raised one by half in one metal, and made a large imaginary one real in another."], "caution": "Some of these results are doubtful; see the notes after them.", "structure": {"cell": {"a": 4.874, "c": 4.519}, "sites": [["V", "6k", 0.3371, 0, 0.2455], ["N", "1a", 0, 0, 0], ["N", "2d", "1/3", "2/3", 0.5]], "relaxed_in": "r²SCAN", "starting_structure": "a calculated one from the Materials Project"}, "values": {"lines_allowed_by_symmetry": 6, "strongest_line_cm-1": null, "strongest_line_percent_of_area": null, "strongest_line_efficiency_1e-9_per_cm_per_sr": null, "total_efficiency_1e-9_per_cm_per_sr": null, "lines": [{"frequency_cm-1": 204, "symmetry": "Eg", "kinetic_energy_and_motion": "V 99%"}, {"frequency_cm-1": 241, "symmetry": "A1g", "kinetic_energy_and_motion": "V 100%"}, {"frequency_cm-1": 278, "symmetry": "Eg", "kinetic_energy_and_motion": "V 99%"}, {"frequency_cm-1": 290, "symmetry": "Eg", "kinetic_energy_and_motion": "V 95%"}, {"frequency_cm-1": 440, "symmetry": "A1g", "kinetic_energy_and_motion": "V 100%"}, {"frequency_cm-1": 673, "symmetry": "Eg", "kinetic_energy_and_motion": "N 93%; stretches V–N"}], "optical_modes_by_where_symmetry_allows_them": {"Raman": "2A1g + 4Eg", "infrared": "3A2u + 4Eu", "neither Raman nor infrared": "A1u + 2A2g"}}, "ground_state": {"method": "r²SCAN", "program": "dft", "energy_above_hull_meV_per_atom": 0, "magnetic_order": "none"}, "notes_on_the_results": {"notes": ["In r²SCAN the crystal has no gap, so any laser would be in resonance.", "A separate calculation of its harmonic spectrum, by frozen waves, found no imaginary mode at its own wavevectors."]}, "run_times": {"this_property": ["r²SCAN DFPT Γ-point phonons with their ground state (9 atoms, 1,100 k-points): 7.0 min on 16 vCPUs (AMD EPYC)."]}}